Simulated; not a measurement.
{"material": "amorphous Hf₇₀Al₂₁Ti₉ oxide", "nominal_atomic_percent": {"Al": 7.25, "Hf": 24.18, "O": 65.46, "Ti": 3.11}, "how_its_cells_were_made": "The learned potential PET-MAD-S 1.6 cooled 6 melts of about 100 atoms (starting temperature 4200 to 4400 K) at 92 to 98 K/ps, with its pressure corrected to DFT's, to 45% of their starting temperature, and then to 300 K in a few ps. VASP, in r²SCAN+rVV10 without spin, then relaxed each glass's atoms and volume at 0 K. Springs kept the hot anions from pairing. So fast a quench leaves more disorder than a real glass has, and the composition may really crystallise or unmix.", "cell": "Number 3 of 6. One cell's values scatter about the glass's.", "atoms_in_the_cell": {"Al": 8, "Hf": 24, "O": 66, "Ti": 3}, "structure": {"method": "A learned potential's quench, last relaxed in r²SCAN+rVV10 by our DFT code.", "cubic_cell_side_angstrom": 10.627, "positions_angstrom": {"Al": [[4.51, 5.02, 6.43], [3.0, 2.89, 4.65], [1.48, 10.37, 1.87], [6.62, 9.9, 3.71], [10.11, 4.84, 8.89], [2.14, 6.31, 7.4], [0.34, 1.28, 10.11], [3.88, 0.1, 5.12]], "Hf": [[8.91, 8.07, 9.96], [5.07, 9.63, 0.84], [0.24, 2.41, 2.54], [6.15, 2.14, 5.8], [1.27, 1.03, 7.08], [3.62, 1.83, 0.6], [1.43, 8.6, 4.92], [1.64, 8.93, 9.64], [8.73, 10.5, 1.49], [0.49, 5.73, 0.97], [4.62, 6.94, 8.61], [8.42, 3.19, 0.36], [8.31, 0.94, 8.41], [1.62, 5.41, 4.15], [9.03, 7.65, 3.32], [5.91, 2.41, 2.62], [9.14, 3.5, 5.78], [6.25, 6.13, 0.95], [4.66, 10.22, 8.27], [4.73, 7.88, 5.22], [5.82, 4.01, 9.01], [9.58, 0.4, 4.81], [2.84, 7.58, 2.02], [9.82, 6.5, 6.4]], "O": [[8.5, 10.18, 10.13], [4.69, 2.51, 4.3], [7.19, 4.68, 10.43], [8.43, 6.15, 4.83], [4.85, 0.79, 1.89], [4.86, 5.64, 10.15], [3.79, 6.71, 6.58], [3.27, 5.04, 8.05], [6.78, 9.72, 1.89], [10.53, 0.3, 2.82], [4.5, 3.28, 1.52], [5.85, 5.59, 7.72], [7.17, 2.32, 9.42], [2.54, 10.42, 8.3], [10.29, 1.9, 6.19], [9.62, 6.09, 10.18], [2.61, 1.32, 5.34], [8.5, 9.73, 3.56], [9.85, 1.62, 0.8], [10.57, 4.82, 5.21], [1.6, 9.01, 2.99], [10.42, 0.75, 8.53], [0.51, 5.84, 7.86], [8.39, 7.71, 7.59], [1.21, 4.67, 10.01], [9.71, 3.18, 9.44], [4.79, 7.58, 1.59], [4.98, 0.56, 6.44], [7.03, 7.46, 10.36], [6.63, 4.42, 2.39], [7.3, 6.8, 2.67], [2.24, 5.6, 2.13], [0.03, 6.51, 2.95], [8.99, 4.81, 7.36], [1.87, 2.1, 10.1], [5.47, 5.9, 4.92], [5.41, 8.46, 7.17], [5.16, 3.4, 6.97], [3.02, 9.55, 1.05], [3.14, 9.25, 5.79], [9.46, 2.3, 3.95], [8.53, 10.35, 6.45], [10.59, 8.51, 8.88], [4.12, 3.05, 9.54], [1.3, 6.81, 5.86], [0.65, 10.3, 5.63], [7.55, 1.76, 1.57], [9.29, 8.43, 1.34], [10.0, 8.17, 5.06], [6.77, 8.57, 5.04], [1.63, 3.41, 3.64], [3.11, 4.51, 5.33], [4.79, 9.68, 3.98], [2.05, 1.42, 1.99], [3.01, 7.19, 4.04], [4.71, 8.7, 9.64], [6.78, 10.26, 8.19], [7.82, 2.21, 6.88], [6.79, 0.98, 4.18], [0.71, 10.31, 0.27], [7.27, 3.69, 4.84], [1.78, 2.89, 7.53], [1.47, 7.48, 0.5], [2.63, 7.52, 8.59], [4.77, 0.53, 10.02], [10.01, 4.04, 1.61]], "Ti": [[2.41, 3.64, 9.01], [6.96, 5.37, 4.01], [7.33, 8.96, 6.84]]}}, "density": {"method": "The volume that VASP's r²SCAN+rVV10 gave after the learned potential's quench.", "known_error": "It was 4% from the measured density (root mean square) in 45 oxide glasses and dense films.", "g_per_cm3": 7.88}, "thermal_conductivity": {"method": "Calculated by the harmonic theory of Allen and Feldman, in r²SCAN+rVV10 without spin, by our plane-wave PAW DFT code. That relaxed the cell's atoms again at its volume, to 0.003 eV/Å, and found its force constants by perturbation theory, at 500 eV and Γ. They were interpolated to 4×4×4 wavevectors, with the long-ranged forces of the Born charges. A mode's diffusivity sums its couplings to the others by the heat flux, and we gave that sum's delta function a Gaussian's standard deviation of 1.2 meV, which is four spacings of the lower half of the modes. The modes have Bose–Einstein statistics, and the structure is frozen at every temperature. Anharmonicity, the long free paths of sound waves, any electrons' heat and a film's interfaces are left out.", "known_error": "It usually reads low, and it failed its check on films. For about 55 bulk oxide glasses at room temperature, it gave a median 0.8 of the measured value, and 0.65 to 1.1 for eight in ten. About a quarter of those were measured as diffusivities, which we multiplied by our own heat capacities. For 19 oxide and nitride films the median was 0.8 too, but that range was 0.5 to 1.6, and it predicted the changes between one laboratory's films no better than assuming none. In–Zn and In–Ga–Zn oxides read 0.45 to 0.75, and no oxide of Hf or Zr could be checked. Other temperatures are nearly unchecked, and the cold values can be much lower still, as Si₃N₄'s was at 100 K.", "at_300_k_w_per_m_k": 0.866, "along_x_y_and_z_at_300_k_w_per_m_k": [0.827, 0.909, 0.862], "by_temperature_w_per_m_k": {"100 K": 0.388, "150 K": 0.555, "200 K": 0.689, "250 K": 0.791, "300 K": 0.866, "400 K": 0.963, "500 K": 1.02, "600 K": 1.05}}, "dielectric_response": {"method": "Perturbation theory in r²SCAN+rVV10 by our DFT code, on a shifted 2×2×2 mesh, with the ions' part from the harmonic modes at Γ. One soft mode can dominate that part in a cell.", "known_error": "These weren't themselves checked against measurements. In 356 oxide cells both constants were a median 2% above those of a method in VASP, whose static constant erred by about 25% against measured oxides. That one was 1.6 to 1.8 times too high for five of nine films with much La or Zr, and only 0.4 to 0.6 of the four highest measured constants, those of Nb₂O₅, SrTa₂O₆, LaLuO₃ and a bismuth borate.", "electronic_dielectric_constant": 4.15, "static_dielectric_constant": 18.6, "mean_born_charges_e": {"Al": 3.02, "Hf": 5.01, "O": -2.39, "Ti": 4.55}}, "run_times": ["r²SCAN+rVV10 relaxation, perturbation theory with a field and Allen–Feldman sums in our DFT code (101 atoms): 716 s on 16 vCPUs (AMD EPYC)."]}